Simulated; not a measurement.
{"formula": "V5Ru2", "space_group": "C2/m", "property": "relaxed structure and formation energy", "method": {"name": "r²SCAN", "program": "dft", "known_error": "On alloys and other crystals with few anions or none in our tests, it missed measured formation enthalpies by 0.05 eV per atom and volumes by 1.5% on average. Its competing phases and elements may have used one too. Put on one zero, their energies agreed within 0.13 meV per atom in nine of ten, but about one magnetic run in fifty ended in another state."}, "notes": ["A learned potential took the relaxation's first steps, and DFT finished it. No distortion of lower symmetry was looked for, except any that an order of spins or orbitals brings, so the crystal may be unstable against one.", "The hull is built from a list of measured and predicted phases of these elements, in the same method. Most of those were relaxed by a learned potential and then loosely by DFT, which in a few left the potential's cell as it was.", "In our tests the cohesive energies of 22 transition metals missed by 0.4 eV per atom on average, and a compound carries its elements' errors in proportion.", "The states at the Fermi level are averaged over about 0.1 eV.", "A label such as V1 counts that element's sites, in the structure's order.", "The formation energy is relative to bcc V and hcp Ru.", "Our list of phases has no other structure of this formula, so none was compared."], "values": {"formation_energy_eV_per_atom": -0.361, "energy_above_hull_meV_per_atom": 0, "cohesive_energy_eV_per_atom": 5.5, "band_gap_eV": 0.0, "states_at_fermi_level_per_eV_per_atom": 0.61, "unenhanced_sommerfeld_coefficient_mJ_per_K2_per_mol_of_atoms": 1.43, "density_g_per_cm3": 8.23, "volume_Å3_per_atom": 13.17, "magnetic_order": "none", "dimensions_of_bonding": 3, "is_polar": false, "nearest_neighbours_Å": {"V–V": 2.56, "V–Ru": 2.57}, "neighbours": {"V1": "4 Ru at 2.57 Å and 10 V (4 at 2.58, 4 at 2.96 and 2 at 2.98 Å)", "V2": "9 V (4 at 2.56 to 2.57 and 5 at 2.96 to 3.04 Å) and 5 Ru (4 at 2.59 and 1 at 2.97 Å)", "V3": "10 V (6 at 2.56 to 2.58 and 4 at 2.96 to 2.99 Å) and 4 Ru (2 at 2.58, 1 at 2.97 and 1 at 3.00 Å)", "Ru": "11 V (8 at 2.57 to 2.59 and 3 at 2.97 to 3.00 Å) and 3 Ru (2 at 2.96 and 1 at 2.97 Å)"}, "lowest_mixture_of_other_formulas": [{"formula": "V3Ru", "space_group": "Immm", "share_of_atoms": 0.571, "formation_energy_eV_per_atom": -0.341, "structure_is_by_analogy": true}, {"formula": "V2Ru", "space_group": "I4/mmm", "share_of_atoms": 0.429, "formation_energy_eV_per_atom": -0.374, "structure_is_from": "OQMD"}], "energy_above_that_mixture_meV_per_atom": -6}, "structure": {"cell": {"a": 9.469, "b": 2.963, "c": 6.638, "beta": 98.16}, "sites": [["V", "2a", 0, 0, 0], ["V", "4i", 0.1446, 0, 0.4261], ["V", "4i", 0.2852, 0, 0.8582], ["Ru", "4i", 0.4288, 0, 0.286]], "relaxed_in": "r²SCAN", "before_relaxation": {"source": "a guess, made by putting other elements into another crystal's structure, and relaxing or resizing it with learned potentials", "space_group": "C2/m", "cell": {"a": 9.473, "b": 2.966, "c": 6.653, "beta": 98.32}, "sites": [["V", "2a", 0, 0, 0], ["V", "4i", 0.1446, 0, 0.4268], ["V", "4i", 0.2854, 0, 0.8584], ["Ru", "4i", 0.43, 0, 0.2873]]}}, "notes_on_the_results": {"notes": ["The relaxed crystal is itself among the listed phases, one built by analogy with a form of V₅Al₂.", "No lower state came from starting with parallel or opposed spins."]}, "run_times": {"relaxation_and_ground_state": ["The learned potential PET-OMat, first guess at the structure, which DFT may not use (7 atoms): 10 s on 4 vCPUs (AMD EPYC).", "r²SCAN single point, 10 runs (7 atoms): from 8 s (384 k-points, light settings) to 22 s (384 k-points, spin-polarised, light settings) on 4 vCPUs (AMD EPYC), summing to 2.5 min.", "r²SCAN single point, 5 runs (14 atoms, 192 k-points, spin-polarised, light settings): 14 to 19 s each on 16 vCPUs (AMD EPYC), summing to 83 s.", "r²SCAN relaxation, 2 runs (7 atoms): 10 s (432 k-points, 6 steps) and 15 s (960 k-points, 5 steps) on 16 vCPUs (AMD EPYC).", "r²SCAN single point with band energies (7 atoms, 480 k-points, bands at 652 k-points): 16 s on 16 vCPUs (AMD EPYC).", "Together these used 44 vCPU-minutes."]}}